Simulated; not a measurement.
{"formula": "Ni3Ga2", "space_group": "R-3m", "property": "optical response and colour of a metal", "method": {"name": "r²SCAN", "program": "dft", "known_error": "In our tests on 21 metals, its reflectance near 633 nm missed the measured one by 4 percentage points in the median, but by 19 to 28 in copper, TiN and AuAl₂, and in an earlier test by 38 in VN."}, "notes": ["The spectrum is that of independent particles, without local fields or spin–orbit coupling. The free electrons' damping isn't calculated, but taken as 0.1 eV. The transitions between bands are smeared by 0.1 eV, and their lifetimes, which would smooth peaks and dips, are left out.", "A reflectance is a flat surface's at normal incidence, and the colour is that of its mirror reflection in daylight. They and ε are means over polarisations. The film is free-standing and has that mean ε, and the sunlight is AM1.5G. The sphere is far smaller than the wavelength, and a value for a range is a mean over photon energy.", "The lowest plasmon is taken as the first energy at which ε₁ rises through zero with an ε₂ under 2, or under 5 if that zero is sharp. The strongest peak of energy loss can lie far higher. Over 8 eV ε₁ often grazes zero, so the plasmon can be many eV wide, and another zero could have counted. Its energy hasn't been tested against measurement."], "structure": {"cell": {"a": 3.951, "c": 12.941}, "sites": [["Ni", "3a", 0, 0, 0], ["Ni", "6c", 0, 0, 0.206], ["Ga", "6c", 0, 0, 0.4002]], "relaxed_in": "r²SCAN", "starting_structure": "a calculated one from the Alexandria database"}, "values": {"unscreened_plasma_energy_of_free_electrons_eV": 5.01, "least_unscreened_plasma_energy_over_polarisations_eV": 4.03, "polarisation_of_plasmon_and_onset": "across c", "lowest_plasmon_eV": 15.87, "interband_onset_eV": null, "reflectance_percent": {"450 nm": 36, "550 nm": 44, "633 nm": 54, "650 nm": 55}, "permittivity_at_633_nm": {"ε1": -4.2, "ε2": 12}, "interband_ε2": {"0.5 eV": 60, "0.75 eV": 37, "1 eV": 35, "1.25 eV": 24, "1.5 eV": 19, "2 eV": 11, "3 eV": 9.6, "5 eV": 9.7}, "plasmonic_quality_−ε1/ε2_at_633_nm": 0.35, "colour_CIELAB": {"L*": 73, "a*": 6, "b*": 10, "C*": 12}, "sunlight_absorbed_by_an_opaque_piece_percent": 42, "daylight_through_a_10_nm_film_percent": 41, "width_of_hyperbolic_range_eV": 0.0, "absorption_of_a_small_sphere_in_water_um2_per_um3": {"400 to 700 nm": 21, "700 to 1350 nm": 6.0}, "mean_interband_ε2_from_800_to_2500_nm": 33}, "ground_state": {"method": "r²SCAN", "program": "dft", "energy_above_hull_meV_per_atom": 78, "magnetic_order": "none"}, "notes_on_the_results": {"notes": ["The free electrons' plasma energy is 5.01 eV (5.4 across c and 4.0 along c). The plasmon is given for light polarised across c, where the crystal conducts best. That polarisation's ε₁ first rises through zero at 2.45 eV, but with an ε₂ of 9.5 that is too damped to count as a plasmon. The lowest zero that is sharp, or has little loss, is the plasmon at 15.87 eV.", "Up to 8 eV, the mean ε₂ of the transitions between bands has local peaks of 61 at 0.4 eV and 15 at 4.4 eV. For light polarised across c, the ε₂ of the transitions between bands is already over 1 at 0.3 eV, the lowest energy that is looked at, so no onset is given. A clear window, in which it stays under 1 just above the plasmon, is looked for only where the plasmon lies under 5 eV.", "At 633 nm, depending on the polarisation, it reflects 55% across c and 50% along c, a contrast of 5 points.", "The absorption of a small sphere of it in water has no strong, clear peak between 0.5 and 5 eV, but rises to 43 μm² per μm³ by 5 eV. The sphere's plasmon needs ε₁ near −3.5 and a small ε₂.", "From 5.53 eV to 5.98 eV, ε₁ is negative for one polarisation and positive for another, and that is the widest of several such stretches. But to count as hyperbolic it has to be larger in size than ε₂ in both, and no such range is 0.05 eV wide. Within that stretch it comes nearest at 5.72 eV, where ε is −0.96 + 9.3i across c and 2.6 + 13i along c."]}, "run_times": {"this_property": ["r²SCAN single point with independent-particle optics (5 atoms, 11×11×11 k-mesh, 76 bands, k·p interpolation between the k-points): 1.8 min on 4 vCPUs (Intel Xeon)."]}}